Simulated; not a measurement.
{"property": "core-level binding energies and their shifts (XPS)", "surface": "fluorinated bixbyite Y₂O₃(111), with 3.1 bridging F per nm²", "species": "HCOOH (formic acid), after a reaction on the surface. It is split into CHO2 (bonded to the surface's Y) and H (bonded to the surface's O). Within the adsorbate 1 O–H bond opened.", "structure_from": "r²SCAN+rVV10 in our DFT code relaxed it, after a search with a learned potential. That search was for the whole adsorbate and met this product on the way, so other products may lie lower, and the barrier to it wasn't calculated. In that functional it lies at -2.69 eV from the clean slab and the free adsorbate.", "series": ["Core levels of the products of the adsorption of HCOOH on fluorinated crystalline oxides, changing the oxide", "Core levels of the products of the adsorption of HCOOH on bixbyite Y₂O₃(111), changing how the surface is ended"], "slab": "The slab was cut from the bulk crystal, with 3 trilayers, of which the lowest is held. Some of the top layer's O were each exchanged for two F, at places that were sought with the learned potential PET-MAD and ranked in r²SCAN+rVV10. Its back has the same ending, which is held too. Here its cell has 12 F, 68 O, 48 Y, C and 2 H in all, on 1.94 nm², which makes 0.52 of the added species per nm².", "definition": "A binding energy is the energy that takes one electron out of that atom's core shell, with the other electrons relaxed and the nuclei held, as in the main line of an X-ray photoelectron spectrum (XPS). It counts from the clean face's vacuum level, with the substrate's own lines held where they are on the clean face, as spectra are aligned in practice. A measured spectrum counts from the sample's Fermi level, and so lies several eV lower, so it's the distances between the lines here, the substrate's included, that compare with one. A shift is this line less the other, so that a positive one is a higher binding energy. Its initial-state part is the change in the depth of the shell's Kohn–Sham level without a hole, and its final-state part is the rest, which is negative where the hole is better screened. Satellites, multiplets and vibrations are left out.", "method": "Plane-wave PAW DFT in VASP 6.6.1, in r²SCAN, HSE06 and PBEsol, all on that one structure, with a cutoff of 450 eV, real-space projectors, Gaussian smearing of 0.05 eV, the Γ point, and the Coulomb kernel cut off across the vacuum. The PAW files are F, O, Y_sv, C and H. Each energy is the difference of two self-consistent total energies, with and without the hole (ΔSCF). The hole is spherical and has no spin, and the rest of the core is frozen. The runs have no spin. The electron leaves the slab. Our own classical correction turns the thin slab, with a hole in every cell, into a thick solid with one hole. It treats the hole as a charge in a layered dielectric (after Komsa and Pasquarello, Phys. Rev. Lett. 110, 095505, 2013), whose permittivity is the slab's own answer to a field in r²SCAN. With a hole the bands' fillings are held, with few or no empty bands, so VASP's warnings of too few bands and of their order are expected. The energy is minimised until a step gains under 3 meV, or for at most 16 steps (twice, if those still gain over 30), in PBEsol from the ground state's orbitals, and then in each other functional from the last one's. That aims at the state which grows out of the ground state, though where the hole pulls an empty level down, electrons can drift into it. Charges are Bader's, from critic2, and count the hole's own. They're only a rough guide to a shift, since a hole makes its atom's basin swell, and the border between two atoms of one element moves easily. So a species' gain of Bader electrons overstates what the hole draws from the slab, most of all where its atom is bonded to the surface. A bond here is a distance within about 0.4 Å of the sum of two covalent radii.", "scale": "The calculation gives only differences, so each functional is made to match one measured line of each element, which no shift depends on: O 1s at 539.9 eV in H2O gas (as given by Ozaki et al., 2016); C 1s at 290.84 eV in CH4 gas (as given by Wang and Chong, 2025); Y 3d5/2 at 155.8 eV from the Fermi level in yttrium (as given by the X-Ray Data Booklet), with HSE06 made to match r²SCAN on YCp3 gas instead. ", "known_errors": "Our lab check was on OH, water and small molecules on oxides, half of them on TiO₂. r²SCAN missed 14 measured shifts between two lines of one element in one sample by 0.30 eV on average, or 11% of their mean size (HSE06 by 0.31 eV and PBEsol by 0.29 eV), and by 1.1 at most, and had the right sign in 14 of the 14 of 0.2 eV or more. It missed 4 distances between lines of unlike elements by 0.34 eV on average, or 0.16% (HSE06 by 0.26 eV and PBEsol by 0.53 eV), and by 0.5 at most. That met our own marks. It had no case like this one, with such a species on this sort of substrate, so these values' errors may be larger. A transition metal's own line in a compound is less sure: r²SCAN missed 6 measured shifts of Ti, Cr, Fe and Co between gases by 0.45 eV on average, or 18% (HSE06 by 0.30 eV). The scale of Y is set in a metallic crystal, and carries over to other materials less well. On such scales r²SCAN's binding energies of gases were off from measurements by -0.1 to +0.1 eV for Sn, -1.2 to -0.3 eV for Ti, -1.1 to -0.3 eV for Cr, +0.3 to +0.4 eV for Fe and +0.2 to +0.9 eV for Co (at most 0.3%), and no other element was tested. A distance between such a line and another element's has that error too, and shifts between like compounds should be surer. On the molecules by which we chose the PAW files, r²SCAN's shifts differed on average from those of all-electron PySCF, whose whole core relaxes, by 0.03 eV for O (2%; 8 molecules; 0.05 eV in the final-state part alone), 0.05 eV for C (1%; 10 molecules; 0.03 eV in the final-state part alone) and 0.01 eV for Y (1%; 3 molecules; 0.03 eV in the final-state part alone). In tests on a few insulators and semiconductors, a line moved by 0.03 eV on average and 0.16 at most with the holes twice as far apart, at the same coverage (21 holes, in PBEsol); by 0.03 eV on average and 0.10 at most with a thicker slab (9 holes, in PBEsol); by 0.01 eV on average and 0.08 at most with a finer k-mesh (15 holes, in PBEsol); by 0.03 eV on average and 0.13 at most with a cutoff of 600 eV and exact projectors (9 holes, in r²SCAN). Between our thin slabs of one compound, the distance of the substrate's own lines from each other varies by up to about 0.4 eV (0.7 in SrTiO₃). No shift of a surface species from a free molecule was checked against measurements, and such a one also has the error of the face's vacuum level. The lines are for this coverage, and include the field of the species in the other cells. In three PBEsol tests outside metals, a quarter of the coverage moved a line by 0.14 to 0.37 eV, or 14 to 27% of the species' change to the vacuum level. A line also depends on its structure: bonds 0.02 Å shorter moved one molecule's Hf 4f by 0.22 eV.", "substrate": {"about": "Its own lines are of a hole on one atom near the clean slab's middle, which is only 4 Å under its outermost atoms, moved by their initial-state shifts to the mean of that element's atoms there.", "binding_energy_eV": {"Y 3d5/2": {"r²SCAN": 160.91, "HSE06": 161.03, "PBEsol": 160.84}, "O 1s": {"r²SCAN": 533.97, "HSE06": 533.92, "PBEsol": 534.22}}, "standard_deviation_of_those_atoms'_levels_in_r²SCAN_eV": {"Y": 0.19, "O": 0.12}, "electronic_permittivity_in_the_slab's_middle_in_r²SCAN": 3.8, "change_of_the_vacuum_level_from_the_clean_face's_in_r²SCAN_eV": 0.01}, "lines": [{"line": "O 1s", "atom": "O1", "which_is": "O in CHO2, bonded to C, and to 2 Y of the surface", "atoms_like_it_with_itself": 1, "bond_lengths_ang": {"C": [1.27], "surface Y": [2.59, 2.6]}, "height_over_the_clean_face's_outermost_heavy_atom_ang": 0.2, "binding_energy_eV": {"r²SCAN": 536.91, "HSE06": 536.87, "PBEsol": 536.95}, "shifts": [{"from": "the substrate's own line", "eV": {"r²SCAN": 2.94, "HSE06": 2.95, "PBEsol": 2.73}, "initial-state_part_in_r²SCAN_eV": 1.71, "final-state_part_in_r²SCAN_eV": 1.23}, {"from": "free HCOOH's O bonded to C", "eV": {"r²SCAN": -1.97, "HSE06": -2.01, "PBEsol": -2.01}, "initial-state_part_in_r²SCAN_eV": -0.06, "final-state_part_in_r²SCAN_eV": -1.91}], "in_r²SCAN": {"bader_charge_without_and_with_the_hole_e": [-1.32, -0.75], "species'_gain_of_bader_electrons_with_the_hole": 0.15, "correction_for_the_hole's_images_already_included_eV": 1.78}}, {"line": "C 1s", "atom": "C2", "which_is": "C in CHO2, bonded to H and 2 O", "atoms_like_it_with_itself": 1, "bond_lengths_ang": {"H": [1.1], "O": [1.24, 1.27]}, "height_over_the_clean_face's_outermost_heavy_atom_ang": 1.1, "doubt": "Its energy was slow to settle, probably as electrons drifted into a level that the hole pulls down. So every functional's value may include some or all of that transfer, and a measured line may be split, or lie higher. ", "binding_energy_eV": {"r²SCAN": 293.45, "HSE06": 293.83, "PBEsol": 293.31}, "shifts": [{"from": "free HCOOH's C bonded to H and 2 O", "eV": {"r²SCAN": -2.27, "HSE06": -2.08, "PBEsol": -2.28}, "initial-state_part_in_r²SCAN_eV": -0.21, "final-state_part_in_r²SCAN_eV": -2.06}], "in_r²SCAN": {"bader_charge_without_and_with_the_hole_e": [1.67, 0.47], "species'_gain_of_bader_electrons_with_the_hole": 0.36, "correction_for_the_hole's_images_already_included_eV": 1.75}}, {"line": "O 1s", "atom": "O3", "which_is": "O in CHO2, bonded to C, and to Y of the surface", "atoms_like_it_with_itself": 1, "bond_lengths_ang": {"C": [1.24], "surface Y": [2.36]}, "height_over_the_clean_face's_outermost_heavy_atom_ang": 0.9, "binding_energy_eV": {"r²SCAN": 537.04, "HSE06": 537.02, "PBEsol": 537.09}, "shifts": [{"from": "the substrate's own line", "eV": {"r²SCAN": 3.06, "HSE06": 3.1, "PBEsol": 2.87}, "initial-state_part_in_r²SCAN_eV": 1.68, "final-state_part_in_r²SCAN_eV": 1.38}, {"from": "free HCOOH's O bonded to C", "eV": {"r²SCAN": -1.84, "HSE06": -1.85, "PBEsol": -1.87}, "initial-state_part_in_r²SCAN_eV": -0.08, "final-state_part_in_r²SCAN_eV": -1.76}], "in_r²SCAN": {"bader_charge_without_and_with_the_hole_e": [-1.26, -0.71], "species'_gain_of_bader_electrons_with_the_hole": 0.15, "correction_for_the_hole's_images_already_included_eV": 1.81}}, {"line": "Y 3d5/2", "atom": "Y4", "which_is": "surface Y bonded to 5 O, and to O of the species", "atoms_like_it_with_itself": 3, "bond_lengths_ang": {"O": [2.17, 2.27, 2.28, 2.31, 2.45], "species O": [2.36]}, "height_over_the_clean_face's_outermost_heavy_atom_ang": -1.4, "binding_energy_eV": {"r²SCAN": 161.49, "HSE06": 161.64, "PBEsol": 161.37}, "shifts": [{"from": "the substrate's own line", "eV": {"r²SCAN": 0.58, "HSE06": 0.61, "PBEsol": 0.54}, "initial-state_part_in_r²SCAN_eV": 0.49, "final-state_part_in_r²SCAN_eV": 0.09}], "in_r²SCAN": {"bader_charge_without_and_with_the_hole_e": [2.23, 2.56], "correction_for_the_hole's_images_already_included_eV": 1.6}}, {"line": "O 1s", "atom": "O5", "which_is": "surface O bonded to H and 3 Y", "atoms_like_it_with_itself": 1, "bond_lengths_ang": {"H": [0.96], "Y": [2.34, 2.41, 2.45]}, "height_over_the_clean_face's_outermost_heavy_atom_ang": -0.5, "binding_energy_eV": {"r²SCAN": 536.68, "HSE06": 536.66, "PBEsol": 536.71}, "shifts": [{"from": "the substrate's own line", "eV": {"r²SCAN": 2.71, "HSE06": 2.74, "PBEsol": 2.49}, "initial-state_part_in_r²SCAN_eV": 1.44, "final-state_part_in_r²SCAN_eV": 1.27}], "in_r²SCAN": {"bader_charge_without_and_with_the_hole_e": [-1.41, null], "correction_for_the_hole's_images_already_included_eV": 1.66}}], "agreement_of_the_functionals": {"shifts_whose_sign_they_agree_on": 7, "shifts_whose_sign_they_disagree_on": 0, "their_mean_span": "0.15 eV, or 7% of the shifts' mean size"}, "clean_face's_top_atoms'_binding_energies_in_r²SCAN_eV": ["Y bonded to 4 O and 2 F, 1.0 Å deep: 161.66", "O bonded to 3 Y, 0.5 Å deep: 533.51", "Y bonded to 5 O and F, 1.2 Å deep: 161.37", "Y bonded to 3 O and 3 F, 1.3 Å deep: 162.01", "Y bonded to 5 O, 1.1 Å deep: 160.96", "O bonded to 4 Y, 1.8 Å deep: 533.85"], "structure": {"about": "In Å, with z along the outward normal. The atoms with lines are numbered, and the rest of the species and the slab's nearest atoms follow.", "cell_ang": [[14.966, 0.0, 0.0], [-7.483, 12.961, 0.0], [0.0, 0.0, 21.0]], "atoms": ["O1 0.00 0.00 0.00", "C2 -0.69 0.58 0.90", "O3 -1.65 1.34 0.69", "Y4 -2.25 1.64 -1.58", "O5 -2.31 3.94 -0.72", "H -0.39 0.41 1.95", "H -2.36 4.03 0.24", "O -2.31 -0.49 -1.97", "O -0.15 2.41 -1.93", "O -4.34 2.34 -2.17", "O -2.11 1.58 -3.88", "Y -4.37 4.59 -1.62", "Y -0.11 4.64 -1.40", "Y 1.70 1.11 -1.61", "Y -0.63 -1.95 -1.60", "O 1.35 -1.05 -2.06", "F -4.53 0.22 -0.12", "O -4.05 6.55 -0.71", "O -0.65 4.71 -3.58", "O -0.47 6.82 -0.89", "O -3.83 4.64 -3.75", "Y -4.10 2.44 -4.45", "Y -2.50 -0.64 -4.27", "Y -0.14 2.61 -4.25"]}, "run_times": ["the ground state of a slab in VASP, in PBEsol and then r²SCAN and then HSE06, with its answer to a field (131 atoms): 5,546 s on 16 vCPUs (Intel Xeon).", "a core hole of a slab in VASP, in PBEsol and then r²SCAN and then HSE06, 5 runs (131 atoms): 2,682 to 5,820 s each on 16 vCPUs (AMD EPYC, Intel Xeon)."]}